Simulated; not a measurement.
{"formula": "Cs2Ni3CoF12", "space_group": "C2/m", "property": "band gap", "method": {"name": "HSE06, without phonons or spin–orbit coupling", "program": "dft", "known_error": "In our tests HSE06 and r²SCAN disagreed on which magnets are half-metals, as on Co₂MnSi and Co₂FeSi, and we have no test of one spin's gap against measurement."}, "notes": ["HSE06 exaggerates a metal's splitting of the spins, and can make a half-metal of one that really has no such gap, or no moments.", "The calculation keeps the crystal's symmetry, so it could miss a gap that needs orbitals or charges to order, or atoms to pair.", "The remaining notes are on the crystal's structure and ground state.", "r²SCAN+U can choose the wrong magnetic order, or give one to a crystal that really has none.", "With a U, an order of the d orbitals can distort a crystal far more than it really does."], "caution": "The crystal's structure or ground state is in some doubt; see the notes after the results.", "structure": {"cell": {"a": 12.416, "b": 7.166, "c": 7.306, "beta": 124.87}, "sites": [["Cs", "4i", 0.3766, 0, 0.631], ["Ni", "2a", 0, 0, 0], ["Ni", "4e", 0.25, 0.25, 0], ["Co", "2c", 0, 0, 0.5], ["F", "4i", 0.0707, 0, 0.323], ["F", "4i", 0.3171, 0, 0.0652], ["F", "8j", 0.1215, 0.1934, 0.6758], ["F", "8j", 0.1249, 0.1932, 0.0663]], "relaxed_in": "r²SCAN+U (U = 2.4 eV on Ni and 2.3 eV on Co)", "starting_structure": "a calculated one from the Alexandria database"}, "values": {"band_gap_eV": 0.0, "gap_of_one_spin_eV": 5.68, "sizes_of_the_largest_moments_within_atomic_spheres_μB": {"Co": 3.21, "Ni": 1.52}}, "ground_state": {"method": "r²SCAN+U", "program": "dft", "energy_above_hull_meV_per_atom": 0, "band_gap_eV": 0.0, "magnetic_order": "ferrimagnetic"}, "notes_on_the_results": {"notes": ["The bands touch, cross or nearly do, so any gap is under 0.05 eV.", "The band edges aren't followed once the gap has closed, so how far the bands overlap or have crossed is unknown.", "It is a half-metal in HSE06: the minority spin has a gap of 5.68 eV, with the Fermi level about 1.0 eV above the gap's lower edge.", "In r²SCAN+U it is a half-metal too.", "The remaining notes are on the crystal's structure and ground state.", "The crystal's structure is within 0.1 Å of space group R-3m.", "The crystal's relaxation began in space group R-3m with 18 atoms in the primitive cell, and didn't keep that symmetry.", "The crystal comes out as a metal with its U, which suits insulators: a U favours moments, and an order of charges or orbitals that would open a gap can be missed."]}, "run_times": {"this_property": ["HSE06 single point with band energies, 2 runs (18 atoms, 60 k-points, spin-polarised): 2.3 min (bands at 7 k-points) and 3.1 min (bands at 8 k-points) on 16 vCPUs (Intel Xeon).", "PBEsol+U single point, 2 runs (18 atoms, 2×2×2 k-mesh, spin-polarised): 9 to 18 s each on 4 vCPUs (Intel Xeon).", "PBEsol+U search for the lowest filling of the orbitals (18 atoms, 2×2×2 k-mesh, spin-polarised, light settings): 97 s on 4 vCPUs (Intel Xeon).", "Together these used 95 vCPU-minutes."]}}